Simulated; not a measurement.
{"formula": "RbCaGaF6", "space_group": "Imma", "property": "electric field gradients and quadrupole couplings", "method": {"name": "r²SCAN", "program": "dft", "known_error": "In our tests on 74 crystals, 83 quadrupole couplings of various elements lay typically 10% from the measured ones, and within 25% four times in five, though small ones can be far off."}, "notes": ["The gradients are for atoms at rest. Vzz is the tensor's principal value of largest size. A coupling is the size of eQVzz/h, for the isotope's tabulated quadrupole moment Q (Stone, IAEA, INDC(NDS)-0833, 2021). A site's number counts its element's sites in the structure's order.", "The remaining notes are on the crystal's structure and ground state.", "The gap of a halide in r²SCAN is typically 25 to 35% too narrow, by our tests."], "caution": "Some of these results are doubtful; see the notes after them.", "structure": {"cell": {"a": 7.373, "b": 7.576, "c": 9.97}, "sites": [["Rb", "4e", 0, 0.25, 0.5989], ["Ca", "4a", 0, 0, 0], ["Ga", "4c", 0.25, 0.25, 0.25], ["F", "4e", 0, 0.25, 0.197], ["F", "4e", 0, 0.25, 0.8891], ["F", "16j", 0.2261, 0.0758, 0.3813]], "relaxed_in": "r²SCAN", "starting_structure": "a calculated one from the Alexandria database"}, "values": {"sites": {"Rb": {"Vzz_1e21_V_per_m2": 2.06, "asymmetry": 0.58, "isotope": "87Rb", "quadrupole_coupling_size_MHz": 6.64, "highest_NQR_line_MHz": 3.5}, "Ca": {"Vzz_1e21_V_per_m2": -4.85, "asymmetry": 0.96, "isotope": "43Ca", "quadrupole_coupling_size_MHz": 4.78, "highest_NQR_line_MHz": 0.924}, "Ga": {"Vzz_1e21_V_per_m2": 7.27, "asymmetry": 0.02, "Vzz_axis": "along a", "isotope": "69Ga", "quadrupole_coupling_size_MHz": 30.1, "highest_NQR_line_MHz": 15.0}, "F1": {"Vzz_1e21_V_per_m2": 9.14, "asymmetry": 0.36}, "F2": {"Vzz_1e21_V_per_m2": -0.72, "asymmetry": 0.43}, "F3": {"Vzz_1e21_V_per_m2": 8.29, "asymmetry": 0.31}}}, "ground_state": {"method": "r²SCAN", "program": "dft", "energy_above_hull_meV_per_atom": 28, "magnetic_order": "none"}, "notes_on_the_results": {"notes": ["Among the atoms of Ga, Vzz lies along 2 different directions.", "By Löwdin's projections, Ga's p orbital along the axis of Vzz holds 0.36 electrons, and the two across it 0.38 each on average. These counts move charge from anions to cations, so they compare only between sites with like neighbours, and to about 0.03 electron. In our tests an imbalance of under 0.2 electron followed the gradient poorly.", "Where the asymmetry is near 1, Vzz's sign and axis say little."]}, "run_times": {"this_property": ["r²SCAN single point with electric field gradients (18 atoms, 5×5×5 k-mesh): 22 s on 4 vCPUs (Intel Xeon).", "r²SCAN single point (18 atoms, 5×5×5 k-mesh): 37 s on 4 vCPUs (Intel Xeon).", "Together these used 3.9 vCPU-minutes."]}}